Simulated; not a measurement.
{"formula": "Ce3Ru2In3", "space_group": "C2/m", "property": "plasma frequency and Fermi velocity", "method": {"name": "r²SCAN", "program": "The DFT code and BoltzTraP2 26.3.1", "known_error": "In our tests on 28 metals, its plasma frequencies missed the measured ones by 13% in the median and were mostly too high, most of all in the magnets Fe and FeSn, at 1.7 and 2.6 times the measured."}, "notes": ["BoltzTraP2 interpolated the bands from 5880 irreducible k-points. The sums over the Fermi surface are at 300 K, without spin–orbit coupling. The plasma frequency is Drude's, unscreened. All electrons are taken to have one mean free path λ, which isn't calculated. Correlations that make electrons heavier are left out.", "These are the figures of the magnetic order that is given, and can change much with that order.", "Where Ce's 4f states lie at the Fermi level, their correlation can make the real velocity and plasma frequency far lower.", "The remaining notes are on the crystal's structure and ground state.", "r²SCAN leaves the 4f electron of trivalent Ce at the Fermi level, which can make an insulator a metal. A partly filled 4f shell has several states in r²SCAN, and a calculation can end in one that is up to 0.1 eV per atom above the lowest.", "r²SCAN can give a metal moments that are too large, or that the real one lacks, and can choose the wrong order."], "caution": "The crystal's structure or ground state is in some doubt; see the notes after the results.", "structure": {"cell": {"a": 16.544, "b": 4.868, "c": 4.923, "beta": 95.93}, "sites": [["Ce", "2a", 0, 0, 0], ["Ce", "4i", 0.1733, 0, 0.5638], ["Ru", "4i", 0.2098, 0, 0.138], ["In", "2d", 0, 0.5, 0.5], ["In", "4i", 0.3668, 0, 0.9695]], "relaxed_in": "r²SCAN", "starting_structure": "a calculated one from the Materials Project"}, "values": {"plasma_frequency_eV": 2.13, "rms_fermi_velocity_1e5_m_per_s": 2.51, "resistivity_times_mean_free_path_1e-16_ohm_m2": 30.0, "lowest_plasma_frequency_eV": 1.73, "highest_plasma_frequency_eV": 2.71, "resistivity_times_mean_free_path_along_best_axis_1e-16_ohm_m2": 19.8, "resistivity_times_mean_free_path_along_worst_axis_1e-16_ohm_m2": 41.2, "spin_polarisation_of_current_percent": 2}, "ground_state": {"method": "r²SCAN", "program": "dft", "energy_above_hull_meV_per_atom": 1, "magnetic_order": "ferromagnetic", "kind_of_order_is_decided_in_this_method": false}, "notes_on_the_results": {"notes": ["The plasma frequency is 2.71 eV at 25° from [10−1], 1.81 along b and 1.73 at 32° from [101], with a root mean square of 2.13.", "The resistivity times λ is 19.8 × 10⁻¹⁶ Ω m² at 32° from [10−1], 39.6 along b and 41.2 at 25° from [101], with a harmonic mean of 30.0.", "The mean plasma frequency is 1.52 eV for the majority spin and 1.49 eV for the minority spin, which add in squares. In these sums the two spins have 0.40 and 0.28 states per eV and atom, with root-mean-square velocities of 2.33 and 2.74 × 10⁵ m/s. With one relaxation time, the current's spin polarisation is 2%, in favour of the majority spin.", "The remaining notes are on the crystal's structure and ground state.", "The magnetic order is undecided, since the lowest states are too close to rank with confidence."]}, "run_times": {"this_property": ["r²SCAN single point with band energies, 19 runs (8 atoms, 480 k-points, spin-polarised): from 3.5 min (bands at 707 k-points) to 6.1 min (bands at 735 k-points) on 16 vCPUs (AMD EPYC), summing to 93 min.", "BoltzTraP2, band interpolation and Boltzmann transport, 4 runs (8 atoms, 20 bands): from 5 s (116 irreducible k-points) to 25 s (2,119 irreducible k-points) on 4 vCPUs (Intel Xeon), summing to 44 s.", "BoltzTraP2, band interpolation and Boltzmann transport (8 atoms, 20 bands, 5,880 irreducible k-points): 89 s on 32 vCPUs (Intel Xeon).", "Together these used 26 vCPU-hours."]}}